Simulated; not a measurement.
{"film": "Ni2Al3", "face": "Ni₂Al₃(10-11)", "precursor": "Ni(CO)4", "co_reactants": ["Al(N(CH3)2)3", "H2"], "about": "A calculated cycle of thermal atomic layer deposition (ALD), in growth on one face of the film itself, so it says nothing of nucleation on another material. Its values are calculated, and use a measurement only where they say so. The precursor and the process may never have been tried, and volatility wasn't calculated. * marks an adsorbed species, (g) a gas and (s) a solid. Formulas show which atoms are joined, and no multiple bonds.", "caveat": "In rev-vdW-DF2's tests of this slab with Cl, CO and an adatom, a finer k-mesh than the energies' moved an energy of adsorption by up to 0.01 eV (0.9%), a wider cell (where the site was the same) by 0.01 eV (0.9%), and more held layers by 0.04 eV (2.9%), where the percentages are of those energies' mean size.", "series": ["Thermal ALD on Ni₂Al₃(10-11) with Al(N(CH3)2)3 and then H2, in which the metal's precursor changes", "Thermal ALD on Ni₂Al₃(10-11) from Ni(CO)4, in which the co-reactant changes", "Thermal ALD from Ni(CO)4 and Al(N(CH3)2)3 and then H2, in which the film or its face changes"], "conditions": "Ni(CO)4 at 10 Pa for 2 s, then Al(N(CH3)2)3 at 100 Pa for 10 s, then H2 at 100 Pa for 10 s, each followed by 5 s in vacuum. Single Al(N(CH3)2)3 units are in equilibrium with larger molecules, which are taken to land as such units with no barrier.", "method": {"slab": "The slab was cut from the crystal at rev-vdW-DF2's lattice (a = 4.023, c = 4.895 Å), and is 8.5 Å thick, with its lowest 56% of atoms held and Al outermost. In rev-vdW-DF2 it had the lowest surface energy of 27 endings of 9 low-index faces that aren't polar, each in its smallest cell, at chemical potentials midway between those of the film's equilibria with its two neighbouring solids.", "dft": "Plane-wave PAW DFT in our DFT code. Each adsorbed fragment and each step was calculated alone on a slab about 11 to 14 Å wide. Learned potentials proposed poses and paths, and rev-vdW-DF2 gave the structures and the adsorbates' harmonic vibrations. r²SCAN+rVV10, optB88-vdW and RPBE are single points on those. optB88-vdW is close kin to rev-vdW-DF2, so their agreement shows little. RPBE has no dispersion, and can leave a molecule unbound on those structures, which acts as a false barrier to its landing, so its kinetics means little for bulky precursors.", "network": "The steps were listed by rule: the loss of each ligand, the scissions of small fragments, chosen transfers of H and of ligands, and the ways to volatile products. A step outside that list may be faster. A metal complex or silane that any of our cycles doses is taken only in the pose in which it lands, even where a step makes it on the face. Some have a form that is lower by 0.2 to about 2 eV, so such a step can be far too slow. A larger ligand breaks down only by the one or two routes that a rough search with the learned potential PET-MAD found easiest, and takes H in one order. That choice matters: for one Ru precursor, adding other cycles' carbon fragments cut the growth 7 to 600 times, and the precursor's own deposition thousands of times. The co-reactant by itself runs on all this cycle's steps, which depend on the precursor's ligands, so its own deposit, and whether growth counts as self-limited, can differ greatly between cycles on one face.", "rates": "Harmonic transition-state theory, on the adsorbates' own modes less a saddle's lowest, with those under 50 cm⁻¹ raised to that, and ideal gases with their full entropy. There's no tunnelling, and equivalent paths count once. Diffusion and a molecule's landing in its adsorbed state are assumed to have no barrier. An atom joins or leaves a solid, with no barrier, as a bare adatom. On a flat face a lone one usually lies well above the solid, so the last ligand may leave more easily at a real step or island. A metal atom can also do so with one of the face's O, as at a kink, and in a further run with one halogen. Either can give etching, which may or may not be real. Where DFT's layers of a compound film's own elements, or of Al or Zn, gather into islands, atoms also pass straight between those and the solids, which can speed etching as well as growth, though a step's values are a lone adatom's. Other atoms first have to leave theirs.", "simulation": "Our own mean-field rate equations, with 15 sites a nm² and nothing fitted to measurements, ran from the clean face for up to 100 cycles. Residues can go on building up for thousands, so even a growth that isn't marked as still changing may later fall, or stop. By-products never return, one with a metal, Si or B but no C or H leaves no faster than its vapour pressure in that functional allows (where it isn't also a reactant, and the calculated solids and 100 Pa of O2 can make it up; RPBE's is often many powers of ten above the others', and can give false etching), and the face keeps its structure. In a cycle, residues stay on top and block the face, and a solid that their chemical potentials favour is only noted. The precursor was also run by itself, on the steps that all its cycles on this face share, and once more with its metal's carbides, nitrides, oxides and phosphides free to grow and one atomic layer of the film within reach. Any carbon of its own can also become graphite, with no barrier, in a third such run, and in no other. In those three its own O, and its N except on a nitride, are crowded as its other fragments are. No other solid has a surface of its own, so the model can miss the growth of an oxide that ends a real window. The cycles ended sooner only where they repeated exactly, or were very slow to integrate. Any others are marked as still changing if their deposit varied by over 5% plus 0.005 atoms a nm² in the last 30, unless they swing. A swing's mean can depend on the time steps. The metal and each calculated compound of the film's two elements can grow, with no barrier to nucleation or to mixing, though a bare metal atom reaches a compound only through its pure solid, and one atomic layer of the earlier film can react in each cycle, or in the whole of a reactant's run by itself. Many windows rest on that depth. Bare foreign adatoms that are under 1e-20 a site name no solid, unless the face also holds islands of them, or bare carbon chains.", "crowding": "A fragment's binding weakens as in DFT's layers of it, or of one with the same two or more atoms other than H, and steeply beyond the densest, which a small cell can make too sharp for a large ligand. Any other, and NH3, is raised by the layer's spreading pressure times its van der Waals footprint, and if it's volatile by at most its binding. Any attraction in DFT's layers is left out, unless single atoms gather into islands. A gas with a calculated vapour pressure counts as volatile above 1e-4 Pa, a sharp switch that can itself start or stop the growth. Only this cycle's own layers lend their curves, so another cycle on this face may crowd the same fragment differently. A molecule that may lie on top of the layer takes almost no room, so one that evaporates slowly can pile up past a layer. A metal complex's saddle is raised as its reactants are, and any other by the mean of its two sides. There are no hydrogen bonds between unlike species, so NH3 and H2O are hindered too much. In 5678 of our rev-vdW-DF2 calculations of a fragment or a saddle in a layer of another, made after this rule was chosen, the mean rise was 0.52 eV, and 0.80 eV by this rule, whose mean error was 0.50 eV (77% of the rises' mean size). 40% of those layers were of O, CO, Cl or F, and 75% on pure metals. A full layer can jam, since a step's products need their whole size in it, which can give a false lack of growth. Growth can be very sensitive to those sizes: making one residue 7% smaller cut one cycle's a hundredfold, and giving fragments that differ only in H their own sizes, in place of one, moved some onsets by over 200 K, in several functionals alike. The model also assumes that H crowds only H, that bare metal atoms crowd only each other, that a co-reactant's own O, N, halogen, Si, B, Al or Zn species crowd only each other (but for O beside a halide or oxide precursor), and that all the rest crowd each other. In DFT's layers those groups do crowd each other. The assumption stands in for a real layer's defects and for reactions on top of it, so the groups' amounts can add up to more than a real face holds. One further run has a single group. Where a layer was calculated in two cells, and its lone fragment binds more strongly in the wider one than in the narrower, that gain is left out, as is any smaller repulsion."}, "checks_against_measurements": ["This model missed our pass mark against published processes (70% of each outcome right, and temperatures within 50 K, better than guessing their median and 75% in order). So did an earlier version, whose cases guided its changes. It ran at its own doses, on flat faces, and is fitted to no case, but wasn't built blind to any. Growth counted, self-limited or not, at any temperature that the paper tried, unless one foreign solid stayed favoured. The figures are rev-vdW-DF2's. Its new cases are too few for a pass. Of 6 processes that grew the metal, it grew it in 3, but all of those are just old cases with one more dose. In 6 that grew an oxide or a nitride, it grew no metal, but nothing else either. For 7 precursors, its temperatures of decomposition were a mean 219 K from the published ones (42% of the absolute temperature; +162 K with its sign), or 120 K (23%; +40 K) if their carbon can become graphite, against 85 K for guessing their median. Many of the published ones are only upper bounds, and one is disputed. On the old cases, which are no test of the changes, it grew the metal in 19 of the 24 that did (RPBE in 4, and rev-vdW-DF2 in 2 if every adsorbate crowds every other), and wrongly in 3 of the 11 that didn't. It was off by 78 K (16%; +58 K) in 18 lowest reported temperatures of growth, against 47 K for guessing, and by 267 K (50%; +255 K) in 8 of decomposition, or 126 K (24%; +37 K) with graphite, against 86 K. Temperatures outside 50 to 650 °C count as those ends, and without graphite 9 of the 15 precursors didn't decompose below 650 °C. Most of the processes that grew the metal burn the ligands of Ru, Rh or Ir, and none confirms the model's growth from a chloride, or of a silicide or an aluminide.", "The model also missed our pass mark on published processes for Co, Cu, Ni, Pt, W and four nitrides, with no silicide or aluminide among them. They were listed beforehand, but the model was then changed after runs on closely related cycles, and a few weren't calculated. In rev-vdW-DF2 it grew the metal in 13 of 15 that did (7 if every adsorbate crowds every other, and 4 in RPBE), though two of those were only a Cu precursor's own decomposition. The count stayed at 13 until more of nitrogen's steps were added, which made it 14, but that came after these results had been seen, so the gain is no test. It grew the metal in just 2 of 12 more that had been set aside as poorer tests. It grew a conducting nitride in 2 of 10 that did, and only from 450 °C. Of 28 that gave an oxide, another nitride or nothing, it wrongly grew the conductor in 11 (4 with that crowding), and nothing in 14. With O₂ or O₃ as the only co-reactant, all 12 processes of Co, Cu, Ni and W really gave oxides, but it gave the metal in 7. It was off by a mean 122 K (23% of the absolute temperature; +89 K with its sign) in 11 lowest reported temperatures of growth, most of all on the nitrides, against 79 K for guessing their median. In 11 temperatures of decomposition, many only bounds and none on Cu or Ni, it was off by 264 K (51%; +264 K), or 135 K (26%; +84 K) with graphite, against 66 K. Those figures count as 650 °C the 2 that didn't grow below that, and the 7 that didn't decompose (1 with graphite).", "Against the tabulated enthalpies of 26 whole reactions of 12 precursors (halides, carbonyls and RuO₄), for each molecule of precursor, the mean absolute error was 1.57 eV (47% of the mean size) in rev-vdW-DF2, 1.59 (47%) in r²SCAN+rVV10, 1.94 (57%) in optB88-vdW and 1.76 (52%) in RPBE. Every one was too far uphill in every method, so the methods' spread doesn't show this error. VASP repeated three of them in all but RPBE, and was a further 0.05 to 0.36 eV uphill (2% to 13% of the error). In rev-vdW-DF2, 93 differences between them of over 0.3 eV (5.1 on average) were 15% off, and 95% had the right sign. So rev-vdW-DF2 missed our pass mark (0.5 eV and 15%). For 3 that burn two precursors' ligands, the mean absolute error was 5.53 eV (8.9% of the mean size) in rev-vdW-DF2, 4.46 (7.1%) in r²SCAN+rVV10, 5.67 (9.1%) in optB88-vdW and 4.88 (7.8%) in RPBE. So rev-vdW-DF2 missed our pass mark (the same).", "Against 15 barriers of small molecules on Ru, Rh, Ir and NiAl, derived from measurements (three are those of functionals that match molecular beams, one of them RPBE), the mean absolute error was 0.41 eV (46% of the mean size) in rev-vdW-DF2, 0.50 (55%) in r²SCAN+rVV10, 0.35 (39%) in optB88-vdW and 0.16 (18%) in RPBE. On average rev-vdW-DF2 put the 7 from the gas 0.56 eV (77%) too low, the 5 splittings on the surface 0.29 eV (31%) too low and the 3 recombinations 0.28 eV (22%) too high. In rev-vdW-DF2, 29 differences between them of over 0.2 eV (0.87 on average) were 58% off, and 86% had the right sign. So rev-vdW-DF2 missed our pass mark (0.2 eV and 25%, with differences under 50% off and 85% right in sign). RPBE met it. Trends between faces are barely tested. No measured case had a halogen, a precursor or a large ligand, or was on Mo or a silicide.", "Against 9 binding energies of H, O and small molecules on Ru, Rh and Ir, derived from measurements, the mean absolute error was 0.33 eV (29% of the mean size) in rev-vdW-DF2, 0.49 (43%) in r²SCAN+rVV10, 0.33 (29%) in optB88-vdW and 0.29 (25%) in RPBE. In rev-vdW-DF2, all of them were too strong. RPBE's error is mostly that of NH₃ and two alkanes, which it binds too weakly or not at all. In rev-vdW-DF2, 7 differences between them of over 0.2 eV (0.61 on average) were 25% off, and 100% had the right sign. So rev-vdW-DF2 missed our pass mark (0.2 eV and 25%, with differences under 50% off and 85% right in sign). Trends between faces are barely tested. No measured case had a halogen, a precursor or a large ligand, or was on Mo or a compound."], "this_network": {"fragments": 70, "steps": {"with a saddle": 111, "with no saddle on their lowest proposed path": 1, "with an estimated top": 1}, "layers": 19}, "how_steps_are_given": "Each functional's list is the reaction energy and the barrier (electronic, in eV), and log10 of the rate constant per second at 200, 300 and 400 °C. All are for the bare face, and count from reactants that lie apart, so crowding changes them. A rate is the constant times each reactant's coverage, and a landing's is for one site at its dose's pressure. The bonds and the prefactor are rev-vdW-DF2's, and the prefactor goes with the electronic barrier at 300 °C. The lists of fastest steps rank only scissions, chosen transfers and desorption, and not additions or most other reverse steps, which may be faster.", "cycle": {"simulation": "rev-vdW-DF2's at 75 °C", "outcome": "unlimited growth, off the film's composition, with solid C favoured", "its last cycle's balance for each Ni atom, to two figures, without traces but with side reactions, which an endless supply of gas can make huge": "Ni(CO)4(g) → Ni(s) + 4 CO(g)", "route": "One closed route along that cycle's net flows, for one unit of Ni. Others run beside it, so its net reaction needn't be the balance. On balance this route takes up no Al(N(CH3)2)3 and H2.", "net": {"reaction": "Ni(CO)4(g) → Ni(s) + 4 CO(g)", "electronic energy, and free energy at 200, 300 and 400 °C with each gas at 1 bar, in eV": {"rev-vdW-DF2": [2.85, 0.69, 0.28, -0.12], "r²SCAN+rVV10": [2.96, 0.81, 0.4, 0.0], "optB88-vdW": [2.76, 0.6, 0.19, -0.21], "RPBE": [2.65, 0.5, 0.09, -0.31]}, "agreement": "The functionals agree on the sign at 300 °C, where they differ by up to 0.31 eV, or 129% of its mean size.", "by_other_methods": {"about": "Enthalpy at 298 K, partly from measurement. The gases and the solid's free atoms are in each method, in Gaussians, with rev-vdW-DF2's vibrations. The atoms condense by their elements' measured enthalpies of sublimation (CRC Handbook, 2000), and a compound forms from its elements in rev-vdW-DF2. It has no spin–orbit coupling, whose lowering of a heavy atom would put deposition further downhill. No rate or simulation uses it. Against the tabulated enthalpies of 12 reductions of gaseous halides and oxides by H₂, the mean absolute error was 0.46 eV (20% of the mean size) in ωB97M-V, 0.55 (23%) in ωB97M(2) and 0.35 (15%) in CCSD(T). So ωB97M-V missed our pass mark (0.5 eV and 15%). On the 26 reactions by which the slabs' methods were checked, the mean absolute error was 0.72 eV (21% of the mean size) in ωB97M-V, 0.85 (25%) in ωB97M(2) and 0.32 (9.4%) in CCSD(T). On the 3 that burn ligands, the mean absolute error was 1.68 eV (2.7% of the mean size) in ωB97M-V, 1.68 (2.7%) in ωB97M(2) and 0.32 (2.1%) in CCSD(T) (on the 1 that gave a value). No scored case had Rh or Ir. The double hybrid ωB97M(2) can break down on Ni and Co complexes: it gives 4.0 eV for Ni(CO)4 → Ni + 4 CO, over twice CCSD(T)'s 1.9. No scored case had Co.", "enthalpy_at_25_°C_eV": {"CCSD(T)": 1.86, "ωB97M-V": 0.74, "ωB97M(2)": 4.01}}}, "doses": [{"dose": "Ni(CO)4", "sum": "Ni(CO)4(g) → Ni(s) + 4 CO(g)", "steps": [{"step": "Ni(CO)4(g) → Ni(CO)4*", "rev-vdW-DF2": [-2.14, 0.0, 3.8, 3.7, 3.7], "r²SCAN+rVV10": [-2.46, 0.0, 3.8, 3.7, 3.7], "optB88-vdW": [-2.34, 0.0, 3.8, 3.7, 3.7], "RPBE": [-0.37, 0.0, 1.5, 0.8, 0.4]}, {"step": "Ni(CO)4* → Ni(CO)3* + CO*", "rev-vdW-DF2": [-0.7, 9.8, 10.2, 10.5], "r²SCAN+rVV10": [-0.89, 0.19, 10.3, 10.7, 10.9], "optB88-vdW": [-0.61, 0.26, 9.5, 10.0, 10.3], "RPBE": [-0.83, 9.9, 10.3, 10.6], "bonds_at_the_saddle": "Ni–C 2.79 Å", "log10_prefactor": 12.3}, {"step": "Ni(CO)3* → Ni(CO)2* + CO*", "rev-vdW-DF2": [-0.75, 0.26, 10.2, 10.6, 11.0], "r²SCAN+rVV10": [-0.86, 0.33, 9.4, 10.0, 10.5], "optB88-vdW": [-0.79, 0.27, 10.1, 10.6, 10.9], "RPBE": [-0.78, 0.19, 10.9, 11.3, 11.5], "bonds_at_the_saddle": "Ni–C 2.67 Å", "log10_prefactor": 13.0}, {"step": "Ni(CO)2* → Ni(CO)* + CO*", "rev-vdW-DF2": [0.27, 0.85, 4.0, 5.5, 6.6], "r²SCAN+rVV10": [0.31, 1.1, 1.4, 3.4, 4.8], "optB88-vdW": [0.19, 0.81, 4.4, 5.9, 6.9], "RPBE": [0.59, 0.83, 4.2, 5.7, 6.8], "bonds_at_the_saddle": "Ni–C 2.67 Å", "log10_prefactor": 13.0}, {"step": "Ni(CO)* → Ni* + CO*", "rev-vdW-DF2": [0.51, 0.95, 2.9, 4.6, 5.8], "r²SCAN+rVV10": [0.51, 1.1, 1.2, 3.2, 4.7], "optB88-vdW": [0.42, 0.89, 3.5, 5.1, 6.2], "RPBE": [0.84, 0.94, 3.0, 4.7, 5.9], "bonds_at_the_saddle": "Ni–C 2.59 Å", "log10_prefactor": 12.9}, {"step": "CO* → CO(g)", "times": "4", "rev-vdW-DF2": [1.4, 1.4, 2.3, 4.8, 6.5], "r²SCAN+rVV10": [1.64, 1.64, -0.2, 2.7, 4.8], "optB88-vdW": [1.44, 1.44, 1.9, 4.5, 6.3], "RPBE": [0.75, 0.75, 9.2, 10.5, 11.4], "log10_prefactor": 17.1}, {"step": "Ni* → Ni(s)", "reaction_energy_eV": {"rev-vdW-DF2": 0.06, "r²SCAN+rVV10": -0.2, "optB88-vdW": 0.13, "RPBE": 0.2}}]}]}, "competing_reactions": {"fastest_steps_of_each_reactant_and_ligand": {"Ni(CO)4*": [{"step": "Ni(CO)4* → Ni(CO)3* + CO*", "values": "as above"}, {"step": "Ni(CO)4* → Ni(CO)4(g)", "rev-vdW-DF2": [2.14, 2.14, -3.6, 0.4, 3.2], "r²SCAN+rVV10": [2.46, 2.46, -6.9, -2.4, 0.8], "optB88-vdW": [2.34, 2.34, -5.7, -1.3, 1.7], "RPBE": [0.37, 0.37, 13.0, 13.1, 13.1], "log10_prefactor": 19.3}], "Al(N(CH3)2)3*": [{"step": "Al(N(CH3)2)3* → Al(N(CH3)2)2* + N(CH3)2*", "rev-vdW-DF2": [-0.27, 0.89, 4.2, 5.8, 6.9], "r²SCAN+rVV10": [-0.32, 0.87, 4.5, 6.0, 7.1], "optB88-vdW": [-0.15, 0.94, 3.7, 5.4, 6.5], "RPBE": [-0.21, 0.92, 3.9, 5.5, 6.7], "bonds_at_the_saddle": "Al–N 2.92 Å", "log10_prefactor": 13.6}, {"step": "Al(N(CH3)2)3* → Al(N(CH3)2)3(g)", "rev-vdW-DF2": [3.16, 3.16, -13.7, -8.0, -4.0], "r²SCAN+rVV10": [3.33, 3.33, -15.5, -9.5, -5.3], "optB88-vdW": [3.27, 3.27, -14.9, -9.0, -4.9], "RPBE": [1.57, 1.57, 3.2, 5.9, 7.9], "log10_prefactor": 19.8}], "H2*": [{"step": "H2* → H2(g)", "rev-vdW-DF2": [0.05, 0.05, 11.5, 11.4, 11.3], "r²SCAN+rVV10": [0.05, 0.05, 11.5, 11.4, 11.3], "optB88-vdW": [0.06, 0.06, 11.3, 11.3, 11.2], "RPBE": [-0.01, 0.0, 12.1, 11.9, 11.8], "log10_prefactor": 11.8}, {"step": "H2* → 2 H*", "rev-vdW-DF2": [-0.8, 8.2, 8.4, 8.6], "r²SCAN+rVV10": [-0.92, 0.27, 7.9, 8.2, 8.4], "optB88-vdW": [-0.87, 0.26, 8.0, 8.3, 8.5], "RPBE": [-0.73, 0.32, 7.3, 7.7, 8.0], "bonds_at_the_saddle": "H–H 0.92 Å", "log10_prefactor": 10.6}], "CO*": [{"step": "CO* → C* + O*", "rev-vdW-DF2": [-2.45, 0.53, 7.4, 8.4, 9.0], "r²SCAN+rVV10": [-2.65, 0.62, 6.4, 7.5, 8.3], "optB88-vdW": [-2.54, 0.45, 8.2, 9.0, 9.6], "RPBE": [-2.36, 0.56, 7.0, 8.1, 8.8], "bonds_at_the_saddle": "C–O 2.07 Å", "log10_prefactor": 13.0}, {"step": "CO* → CO(g)", "values": "as above"}], "N(CH3)2*": [{"step": "N(CH3)2* → CH3NCH2* + H*", "rev-vdW-DF2": [-0.18, 1.07, 3.3, 5.1, 6.4], "r²SCAN+rVV10": [-0.17, 1.13, 2.7, 4.6, 6.0], "optB88-vdW": [-0.26, 1.03, 3.8, 5.5, 6.7], "RPBE": [-0.09, 1.1, 3.1, 4.9, 6.2], "bonds_at_the_saddle": "C–H 2.08 Å", "log10_prefactor": 14.5}]}, "the_precursor_alone": {"about": "One dose and purge of the precursor on the clean face at 400 °C, in rev-vdW-DF2's simulation.", "gases_given_off_less_taken_up_per_nm2": {"CO(g)": 140000, "Ni(CO)4(g)": -35000}, "left_on_each_nm2": {"Ni*": 12, "C*": 2.6, "O*": 2.6}, "one_of_its_routes": "Ni(CO)4(g) → Ni(s) + 4 CO(g)", "steps": [{"step": "Ni(CO)4(g) → Ni(CO)4*", "values": "as above"}, {"step": "Ni(CO)4* → Ni(CO)3* + CO*", "values": "as above"}, {"step": "Ni(CO)3* → Ni(CO)2* + CO*", "values": "as above"}, {"step": "Ni(CO)2* → Ni(CO)* + CO*", "values": "as above"}, {"step": "Ni(CO)* → Ni* + CO*", "values": "as above"}, {"step": "CO* → CO(g)", "times": "4", "values": "as above"}, {"step": "Ni* → Ni(s)", "values": "as above"}]}, "by_thermodynamics": {"about": "Each reactant's most favourable overall reaction by itself or with the film, whatever its rate, among the calculated solids and this network's gases, by rev-vdW-DF2's free energy at 300 °C.", "Ni(CO)4": {"reaction": "11/3 Ni2Al3(s) + Ni(CO)4(g) → 4/3 Al2O3(s) + 25/3 NiAl(s) + 4 C(s)", "electronic energy, and free energy at 200, 300 and 400 °C with each gas at 1 bar, in eV": {"rev-vdW-DF2": [-15.42, -13.71, -13.37, -13.03], "r²SCAN+rVV10": [-16.81, -15.1, -14.76, -14.42], "optB88-vdW": [-15.7, -13.98, -13.65, -13.3], "RPBE": [-11.75, -10.04, -9.71, -9.36]}, "agreement": "The functionals agree on the sign at 300 °C, where they differ by up to 5.05 eV, or 39% of its mean size."}, "Al(N(CH3)2)3": {"reaction": "4 Ni2Al3(s) + [Al(N(CH3)2)3]2(g) → 8 NiAl(s) + 6 AlN(s) + 3 C(s) + 9 CH4(g)", "electronic energy, and free energy at 200, 300 and 400 °C with each gas at 1 bar, in eV": {"rev-vdW-DF2": [-16.7, -22.25, -23.23, -24.19], "r²SCAN+rVV10": [-18.12, -23.66, -24.64, -25.6], "optB88-vdW": [-17.19, -22.74, -23.72, -24.68], "RPBE": [-16.14, -21.69, -22.67, -23.63]}, "agreement": "The functionals agree on the sign at 300 °C, where they differ by up to 1.97 eV, or 8% of its mean size."}, "H2": "none"}, "decomposition_in_the_gas": {"method": "Single points in Gaussian bases in our DFT code, on PBE0-D3(BJ) structures, for the single steps that a search with the learned potential OrbMol-v2 found likeliest. Saddles have transition-state theory's rates, and bonds that break without one a ceiling, from rejoining at every collision. The rates are for 10 Pa of the vapour in 100 Pa of N2, and are forward ones alone, so less is lost where the products rejoin. Surfaces, chains and routes of several steps aren't counted, and can be far faster. Against 5 measured rates of silanes' and aluminium alkyls' eliminations at high pressure, the rates were off by a mean factor of 18.1 in ωB97M-V, 19.8 in PBE0-D3(BJ) and 86.0 in r²SCAN-D4. As free-energy barriers, in ωB97M-V, 8 differences between them of over 0.2 eV (0.68 on average) were 29% off, and 100% had the right sign. So ωB97M-V missed our pass mark (tenfold, with differences under 50% off and 85% right in sign). No transition metal's rate was checked, nor the slowing at low pressure. These rates aren't in the simulation.", "Ni(CO)4": {"fastest_at_400_°C": "Ni(CO)4 → Ni(CO)3 + CO", "doubts": ["Some of these results are doubtful; see the notes after them."], "log10 of a ceiling on the calculated channels' forward rate per second at 200, 300 and 400 °C": {"ωB97M-V": [4.4, 5.4, 6.0], "PBE0-D3(BJ)": [3.4, 4.7, 5.5], "r²SCAN-D4": [1.8, 3.6, 4.7], "ωB97M(2)": [0.3, 2.5, 3.9], "CCSD(T)": [2.6, 4.2, 5.1]}, "notes_on_the_results": {"doubts": ["ωB97M-V's energy of Ni(CO)4 → Ni(CO)3 + CO is 29 kJ/mol below CCSD(T)'s 131 (both electronic), so the main value is unsure."]}}, "Al(N(CH3)2)3": {"fastest_at_400_°C": "Al(N(CH3)2)3 → AlH(N(CH3)2)2 + CH3NCH2", "doubts": ["These are the rates of the route through single Al(N(CH3)2)3 alone, and neither the vapour's rate nor a ceiling on it: at 300 °C it's mostly oligomers, which may decompose far faster by themselves.", "Some of these results are doubtful; see the notes after them."], "log10 of the calculated channels' forward rate per second at 200, 300 and 400 °C": {"ωB97M-V": [-10.5, -5.0, -1.2], "PBE0-D3(BJ)": [-9.6, -4.3, -0.5], "r²SCAN-D4": [-8.3, -3.2, 0.4], "ωB97M(2)": [-10.5, -5.0, -1.2], "CCSD(T)": [-10.8, -5.3, -1.4]}, "notes_on_the_results": {"doubts": ["The splitting of Al2(N(CH3)2)6 isn't counted as decomposition. In ωB97M-V, under 0.1% of the formula units in 10 Pa are single Al(N(CH3)2)3 at 100 °C, and 16.8% at 400 °C. The total lacks their reactions with each other, and the oligomers' own channels."]}}, "H2": {"fastest_at_400_°C": "H2 → 2 H", "log10 of a ceiling on the calculated channels' forward rate per second at 200, 300 and 400 °C": {"ωB97M-V": [-39.8, -31.6, -25.8], "PBE0-D3(BJ)": [-38.0, -30.1, -24.5], "r²SCAN-D4": [-39.4, -31.3, -25.6], "ωB97M(2)": [-39.8, -31.6, -25.8], "CCSD(T)": [-40.2, -31.9, -26.1]}}}}, "simulated_growth": {"about": "Simulated every 25 °C. Growth is the metal's atoms a nm² in the last cycle, and counts from 0.15. It's unlimited, as in chemical vapour deposition, if it's over 30 or if a dose of the precursor by itself still deposits over a quarter as much after 200 to 1,900 s of it, on the shared steps, which lack any traps or routes that this cycle's add. That deposit may then still be changing, by tenfold or more. What one reactant deposits otherwise is named at about that share, and etching is a net loss of the metal. Such rates assume an endless supply of gas. Self-limited growth needn't be saturated, since the cycle may clear the residues that stop a reactant by itself. A window is where growth is self-limited, the metal's share of the deposit is within 9 at.% of the film's, the precursor doesn't go on depositing with its residues, and no foreign solid is named. One is named only if it's favoured at the end of every dose (in unlimited growth, of the precursor's), among the elements and the incomplete set of compounds, nearly all binary, that were calculated. The face also has to hold over one atom a nm² of each of its foreign elements, even if only in whole ligands, so a solid may be favoured within a window too. Of several, the one that gains most for each of its atoms is named, though another may be more stable. Where the cycles swing, and no solid passes that test in all of them, one that passes it in over half of them is named. Wherever growth passed those tests as self-limited, up to five cycles were also run with the precursor's dose 100 times as long, and likewise with that of any co-reactant with Al or Zn. The precursor's part of a deposit is its metal, and that co-reactant's is all the rest. Unless that part was then under 4.5 atoms a nm², or under 7.5 times the usual growth, whole runs followed with the dose 10 and 100 times as long, and one that swings gives its mean. A rise from one length to the next is steep if each usual dose's length adds over 0.15 atoms a nm², and over a quarter of the usual growth. Growth doesn't count as self-limited where that part passes 45 atoms a nm² (80 for the precursor on a metal, with a co-reactant of Si or B, or with one of Al or Zn where the precursor alone deposits under 0.15) with or after a steep rise, even if it then levels off. Where the hundredfold dose gave under 45, but over 13.5 and over 22.5 times the usual growth, a dose 1,000 times as long was run too, which counts only if its own rise is steep. All those runs start from the clean face, which a longer dose can poison sooner, so a rise can be missed. The amounts are given up to 400 °C, and not for the further runs. All four functionals put every checked deposition from a halide, a carbonyl or RuO4 too far uphill, by about half of its enthalpy's mean size, so a lack of growth, or etching, may be false even where they agree.", "doubt": "Any metal from the precursor by itself grows at this compound face's rates, though it would soon cover the face, so such growth may be false. The precursor's carbon has no sink in the model's main runs, so any that stays shuts the face, and limits the growth by assumption. A lack of deposition by the precursor alone, or a window's upper end, is therefore no sign that it's stable. In the other limit, if its carbon can also become graphite with no barrier, which may be too easy, the precursor alone first goes on depositing at 75 °C in rev-vdW-DF2. Only bare C atoms and chains become graphite, so any other fragments can jam the face, and delay that by over 100 K. ", "rev-vdW-DF2": {"outcomes": {"50 °C": "no growth of Ni2Al3, with solid C favoured", "75 to 100 °C": "unlimited growth, off the film's composition, with solid C favoured", "125 to 275 °C": "no growth of Ni2Al3, with solid C favoured", "300 to 325 °C": "no growth of Ni2Al3, with solid C favoured; the precursor by itself deposits more if its residues can form Ni3C (which is unstable to its elements at 300 °C, and so stands for an impure film)", "350 to 375 °C": "unlimited growth, with solid C favoured", "400 °C": "unlimited growth, off the film's composition, with solid C favoured", "425 to 450 °C": "unlimited growth, with solid C favoured", "475 to 525 °C": "unlimited growth, with solid C favoured; a dose converts or removes nearly all of the main solid within reach, so the amounts may depend on that assumed depth", "550 °C": "unlimited growth, off the film's composition, with solid C favoured; a dose converts or removes nearly all of the main solid within reach, so the amounts may depend on that assumed depth", "575 to 650 °C": "unlimited growth, off the film's composition, with solid C favoured"}, "°C": [100, 150, 200, 250, 300, 350, 400], "Ni in a cycle": [4.7, 0.0055, 0, 0.0051, 0.016, 2.8, 340], "Al in a cycle": [0.026, 0, 0, 0.045, 0.075, 4.5, 160], "Ni from the precursor alone, with no sink for its carbon": [5.0, 75, 480, 2000, 3700, 1200, 430], "the same if its residues can form solids": [5.3, 81, 530, 1700, 6000, 280, 3.3], "Ni from the precursor alone, if its residues can form solids, and its carbon graphite, with no barrier": [5.0, 74, 480, 1700, 5900, 270, 3.3], "atoms from Al(N(CH3)2)3 alone, in one dose after a long exposure of the clean face": [0, 0, 0, 0, 0, 0.02, 0.4], "still_changing_in_the_last_cycle": "50 and 250 to 300 °C", "earlier_cycles_that_did_grow_where_the_last_doesn't,_if_ten_or_more": {"50 °C": 16, "125 °C": 28, "275 °C": 35, "300 °C": 13}, "C left in broken ligands by its first dose": [0.85, 1.3, 1.3, 1.3, 1.5, 1.5, 2.6], "at_50_°C_where_the_cycles_give_no_growth": {"left_on_each_nm2": {"Ni*": 6.8, "Ni(CO)2*": 3.3, "H*": 2.3, "Al(N(CH3)2)3*": 1.8}, "most_limiting_step": "None was confirmed. Making 1/3 Ni(s) + Al* → 1/3 NiAl3(s) ten times faster both ways raises the growth a few cycles later from 0.001 to 0.0023, the most of 17 tried that pile up no residue, but that gain fades. Over the last 20 of 200 more cycles the mean growth is 0.066 with that haste, and 0.066 without. No other step was followed so long."}}, "r²SCAN+rVV10": {"outcomes": {"50 to 100 °C": "no growth of Ni2Al3, with solid C favoured", "125 °C": "unlimited growth, off the film's composition, with solid C favoured", "150 to 275 °C": "no growth of Ni2Al3, with solid C favoured", "300 °C": "unlimited growth, off the film's composition, with solid C favoured", "325 °C": "unlimited growth, with solid C favoured", "350 °C": "unlimited growth, with solid C favoured; the precursor by itself deposits more if its residues can form Ni3C (which is unstable to its elements at 300 °C, and so stands for an impure film)", "375 to 400 °C": "unlimited growth, off the film's composition, with solid C favoured; the precursor by itself deposits more if its residues can form Ni3C (which is unstable to its elements at 300 °C, and so stands for an impure film)", "425 to 525 °C": "unlimited growth, off the film's composition, with solid C favoured", "550 °C": "unlimited growth, off the film's composition, with solid C favoured; a dose converts or removes nearly all of the main solid within reach, so the amounts may depend on that assumed depth", "575 to 625 °C": "unlimited growth, with solid C favoured; a dose converts or removes nearly all of the main solid within reach, so the amounts may depend on that assumed depth", "650 °C": "unlimited growth, off the film's composition, with solid C favoured"}, "°C": [100, 150, 200, 250, 300, 350, 400], "Ni in a cycle": [0.062, 0.008, 0, 0, 0.36, 1.1, 180], "Al in a cycle": [0, 0, 0, 0, 0.14, 1.4, 18], "Ni from the precursor alone, with no sink for its carbon": [0, 0.92, 17, 200, 1900, 8300, 1700], "the same if its residues can form solids": [0, 0.84, 19, 150, 1400, 11000, 2700], "Ni from the precursor alone, if its residues can form solids, and its carbon graphite, with no barrier": [0, 0.82, 17, 150, 1400, 11000, 2700], "still_changing_in_the_last_cycle": "125, 300 and 650 °C", "earlier_cycles_that_did_grow_where_the_last_doesn't,_if_ten_or_more": {"150 °C": 23}, "C left in broken ligands by its first dose": [0.1, 0.64, 1.2, 1.4, 1.6, 1.5, 1.5], "at_100_°C_where_the_cycles_give_no_growth": {"left_on_each_nm2": {"Ni(CO)2*": 3.6, "H*": 1.9, "Al(N(CH3)2)3*": 1.8, "Ni(CO)*": 0.11}, "most_limiting_step": "CO* → CO(g), in the dose and purge of Ni(CO)4. Its barrier on the bare face is 1.64 eV. Made ten times faster both ways, it raises the growth a few cycles later from 0.061 to 0.11, the most of 5 tried that pile up no residue. Over the last 20 of 200 more cycles the mean growth is 0.094 with that haste, and 0.04 without."}}, "optB88-vdW": {"outcomes": {"50 to 125 °C": "unlimited growth, off the film's composition, with solid C favoured", "150 to 275 °C": "no growth of Ni2Al3, with solid C favoured", "300 to 325 °C": "no growth of Ni2Al3, with solid C favoured; the precursor by itself deposits more if its residues can form Ni3C (which is unstable to its elements at 300 °C, and so stands for an impure film)", "350 °C": "unlimited growth, with solid C favoured", "375 °C": "growth, with solid C favoured; the deposit rises steeply with a longer dose of Ni(CO)4, to several layers", "400 to 425 °C": "unlimited growth, off the film's composition, with solid C favoured", "450 °C": "unlimited growth, off the film's composition", "475 °C": "unlimited growth, off the film's composition, with solid C favoured", "500 °C": "unlimited growth, off the film's composition, with solid C favoured; a dose converts or removes nearly all of the main solid within reach, so the amounts may depend on that assumed depth", "525 °C": "unlimited growth, with solid C favoured; a dose converts or removes nearly all of the main solid within reach, so the amounts may depend on that assumed depth", "550 to 650 °C": "unlimited growth, off the film's composition, with solid C favoured"}, "°C": [100, 150, 200, 250, 300, 350, 400], "Ni in a cycle": [20, 0.026, 0, 0, 0.06, 2.2, 2800], "Al in a cycle": [0.042, 0, 0, 0, 0.091, 3.3, 140], "Ni from the precursor alone, with no sink for its carbon": [22, 310, 1600, 5300, 25, 2.4, 2.3], "the same if its residues can form solids": [24, 350, 1500, 140, 230, 1.9, 0.68], "Ni from the precursor alone, if its residues can form solids, and its carbon graphite, with no barrier": [21, 300, 1300, 140, 200, 1.9, 0.67], "atoms a nm² in a cycle with longer doses of Ni(CO)4": {"375 °C, where a longer dose's amounts are still changing": {"times as long": [1, 10, 100], "Ni": [7.9, 3700, 12000], "Al": [12, 54, 16]}}, "still_changing_in_the_last_cycle": "125 to 150, 275 to 300 and 400 to 500 °C", "earlier_cycles_that_did_grow_where_the_last_doesn't,_if_ten_or_more": {"150 °C": 15, "300 °C": 14}, "C left in broken ligands by its first dose": [1.5, 1.7, 1.7, 1.8, 2.0, 2.6, 3.2]}, "RPBE": {"outcomes": {"50 to 75 °C": "no growth of Ni2Al3, with solid C favoured", "100 °C": "no growth of Ni2Al3, with solid AlN favoured", "125 to 425 °C": "no growth of Ni2Al3, with solid C favoured", "450 to 475 °C": "the cycles deposit an excess of the co-reactant's metal, with solid C favoured; the co-reactant by itself, from the clean face, goes on depositing its own metal", "500 to 525 °C": "the cycles deposit an excess of the co-reactant's metal, with solid AlN favoured; the co-reactant by itself, from the clean face, goes on depositing its own metal", "550 to 650 °C": "no growth of Ni2Al3, with solid AlN favoured"}, "°C": [100, 150, 200, 250, 300, 350, 400], "Ni in a cycle": [0, 0, 0, 0, 0, 0, 0], "Al in a cycle": [0, 0, 0, 0, 0, 0.0065, 0.18], "Ni from the precursor alone, with no sink for its carbon": [0, 0.025, 0.025, 0.036, 0.028, 0.029, 0.025], "Ni from the precursor alone, if its residues can form solids, and its carbon graphite, with no barrier": [0, 0.029, 0.025, 0.05, 0.034, 0.029, 0.028], "still_changing_in_the_last_cycle": "75, 125, 325 and 475 to 575 °C", "C left in broken ligands by its first dose": [0.088, 0.057, 0.02, 0.009, 0, 0, 0], "at_400_°C_where_the_cycles_give_no_growth": {"left_on_each_nm2": {"Al*": 11, "CH*": 4.1, "N*": 0.69, "C*": 0.092}, "most_limiting_step": "Ni(CO)4* → Ni(CO)3* + CO*, in the dose and purge of Ni(CO)4. Its barrier on the bare face is 0.23 eV. Made ten times faster both ways, it raises the growth a few cycles later from 0.00036 to 0.0036, the most of 25 tried that pile up no residue. Over the last 20 of 200 more cycles the mean growth is 0.0036 with that haste, and 0.00036 without."}}, "rev-vdW-DF2, if every adsorbate crowds every other": {"50 to 75 °C": "no growth of Ni2Al3, with solid C favoured", "100 to 275 °C": "unlimited growth, off the film's composition, with solid C favoured", "300 to 425 °C": "unlimited growth, off the film's composition, with solid C favoured; the precursor by itself deposits more if its residues can form Ni3C (which is unstable to its elements at 300 °C, and so stands for an impure film)", "450 to 500 °C": "unlimited growth, off the film's composition, with solid C favoured; the co-reactant by itself, from the clean face, goes on depositing its own metal; the precursor by itself deposits more if its residues can form Ni3C (which is unstable to its elements at 300 °C, and so stands for an impure film)", "525 to 550 °C": "unlimited growth, with solid C favoured; the co-reactant by itself, from the clean face, goes on depositing its own metal; the precursor by itself deposits more if its residues can form Ni3C (which is unstable to its elements at 300 °C, and so stands for an impure film)", "575 °C": "unlimited growth, with solid AlN favoured; the co-reactant by itself, from the clean face, goes on depositing its own metal", "600 to 650 °C": "unlimited growth, off the film's composition, with solid AlN favoured; the co-reactant by itself, from the clean face, goes on depositing its own metal"}}, "one_simulated_cycle": {"about": "Cycle 100 of rev-vdW-DF2's simulation at 75 °C, on each nm². Only the largest amounts are given.", "doses": [{"dose": "Ni(CO)4", "gases_given_off_less_taken_up": {"CO(g)": 2.4, "Ni(CO)4(g)": -0.67, "H2(g)": 0.14}, "left_after_its_purge": {"Ni*": 12, "Ni(CO)*": 2.4, "Al(N(CH3)2)3*": 1.8, "Ni(CO)2*": 1.8, "H*": 1.2, "O*": 0.47}, "change_in_solids": {"Ni(s)": 0.92}}, {"dose": "Al(N(CH3)2)3", "gases_given_off_less_taken_up": {"CO(g)": 0.19, "H2(g)": 0.12}, "left_after_its_purge": {"Ni*": 12, "Ni(CO)*": 2.9, "Al(N(CH3)2)3*": 1.8, "Ni(CO)2*": 1.5, "H*": 0.98, "O*": 0.47}, "change_in_solids": {"Ni(s)": -0.16}}, {"dose": "H2", "gases_given_off_less_taken_up": {"H2(g)": -0.27, "CO(g)": 0.1}, "left_after_its_purge": {"Ni*": 12, "Ni(CO)*": 3.2, "Al(N(CH3)2)3*": 1.8, "H*": 1.5, "Ni(CO)2*": 1.3, "O*": 0.47}, "change_in_solids": {"Ni(s)": -0.086}}]}, "simulated_window_up_to_400_°C": {"rev-vdW-DF2": "none", "r²SCAN+rVV10": "none", "optB88-vdW": "none", "RPBE": "none", "agreement": "No functional has one.", "rev-vdW-DF2, if every adsorbate crowds every other": "none"}}